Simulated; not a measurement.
{"material": "amorphous Co₄₁B₂₄Zr₂₀Fe₁₅", "nominal_atomic_percent": {"B": 24.0, "Co": 41.0, "Fe": 15.0, "Zr": 20.0}, "how_its_cells_were_made": "The learned potential PET-OMat-S 1.0 cooled 4 melts of about 100 atoms (starting temperature 2900 to 3500 K) at 80 to 97 K/ps, with its pressure corrected to DFT's, to 45% of their starting temperature, and then to 300 K in a few ps. VASP, in r²SCAN at one k-point, with collinear spin from a ferromagnetic start, then relaxed each glass's atoms and volume at 0 K. So fast a quench leaves more disorder than a real glass has, and the composition may really crystallise or unmix.", "cell": "Number 4 of 4. One cell's values scatter about the glass's.", "atoms_in_the_cell": {"B": 24, "Co": 42, "Fe": 15, "Zr": 20}, "structure": {"method": "A learned potential's quench, relaxed in r²SCAN by VASP.", "cubic_cell_side_angstrom": 10.623, "positions_angstrom": {"B": [[8.22, 8.4, 4.35], [7.64, 4.37, 5.99], [5.35, 3.98, 0.8], [4.02, 2.97, 1.24], [0.16, 0.67, 8.81], [2.3, 6.21, 3.5], [3.01, 8.31, 9.68], [4.22, 4.18, 6.0], [1.62, 1.17, 1.42], [2.56, 1.62, 6.09], [7.37, 7.23, 7.37], [10.33, 8.08, 7.56], [10.49, 6.96, 8.85], [8.57, 0.8, 3.2], [9.6, 1.69, 4.32], [10.49, 0.83, 5.65], [4.29, 1.98, 2.76], [5.15, 10.2, 7.88], [10.16, 3.88, 10.38], [5.63, 4.82, 8.87], [8.72, 3.31, 0.74], [2.53, 4.69, 8.9], [8.26, 10.19, 6.98], [6.89, 3.9, 3.23]], "Co": [[9.42, 6.82, 4.04], [1.78, 10.41, 5.97], [1.22, 6.28, 5.09], [7.58, 6.88, 0.56], [5.56, 3.12, 7.15], [6.49, 5.48, 7.21], [8.68, 2.81, 2.76], [4.79, 10.39, 1.64], [10.34, 10.03, 7.22], [3.41, 6.24, 9.85], [2.39, 2.62, 2.46], [7.22, 4.46, 1.42], [4.12, 3.73, 9.88], [4.52, 7.95, 0.65], [3.21, 4.64, 4.12], [4.86, 1.53, 9.0], [9.24, 2.09, 9.8], [8.89, 10.44, 4.97], [3.45, 1.23, 0.59], [3.32, 2.65, 7.65], [5.92, 4.48, 4.94], [8.35, 4.71, 4.21], [3.85, 2.56, 4.84], [0.32, 0.35, 0.18], [1.11, 2.05, 4.76], [6.95, 9.29, 8.3], [6.55, 3.28, 9.87], [6.74, 0.89, 7.32], [0.9, 7.13, 2.51], [8.67, 8.37, 6.37], [2.68, 8.23, 4.14], [5.25, 0.56, 3.92], [9.79, 7.64, 0.16], [5.0, 3.91, 2.73], [4.04, 5.09, 7.74], [0.08, 2.73, 1.32], [8.68, 7.89, 8.79], [3.87, 6.75, 2.44], [4.7, 9.93, 9.91], [5.53, 5.8, 0.15], [0.88, 1.68, 7.23], [7.3, 6.62, 5.38]], "Fe": [[4.54, 0.88, 6.34], [10.14, 3.54, 8.2], [4.78, 8.8, 3.2], [3.66, 9.14, 6.08], [7.09, 0.99, 9.59], [0.64, 5.22, 9.37], [9.08, 1.36, 7.41], [1.38, 7.12, 10.6], [7.08, 9.97, 3.16], [0.12, 0.88, 2.79], [9.04, 10.18, 9.47], [7.76, 3.28, 7.76], [9.57, 3.1, 5.86], [0.56, 9.02, 9.36], [8.83, 0.8, 1.09]], "Zr": [[7.04, 2.03, 4.98], [2.41, 4.9, 1.22], [2.0, 7.2, 7.6], [6.65, 6.69, 2.95], [6.29, 9.27, 5.69], [9.46, 8.95, 2.24], [8.23, 5.35, 9.43], [6.48, 1.82, 1.64], [2.63, 10.46, 8.4], [1.74, 4.18, 6.48], [0.27, 8.62, 4.96], [5.14, 7.54, 8.47], [9.62, 5.55, 1.62], [4.31, 6.54, 5.35], [6.9, 9.22, 0.46], [1.6, 2.54, 9.76], [2.2, 9.27, 1.2], [0.44, 4.18, 3.69], [2.79, 0.27, 3.72], [9.65, 5.88, 6.65]]}}, "density": {"method": "The volume that VASP's r²SCAN gave after the learned potential's quench.", "known_error": "Against 31 measured amorphous metals it was 3% high on average, and its root-mean-square error in a change was 9%.", "g_per_cm3": 7.48}}